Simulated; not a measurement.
{"formula": "Pd2Pt8Al", "space_group": "Immm", "property": "electric field gradients and quadrupole couplings", "method": {"name": "r²SCAN", "program": "our DFT code", "known_error": "These runs use's own PAW data, which differ from the ground state's."}, "notes": ["The gradients are for atoms at rest. Vzz is the tensor's principal value of largest size. A coupling is the size of eQVzz/h, for the isotope's tabulated quadrupole moment Q (Stone, IAEA, INDC(NDS)-0833, 2021). A site's number counts its element's sites in the structure's order.", "Spin–orbit coupling is left out, which can move the gradients at and beside Pt. In our tests it moved some heavy elements' by next to nothing, and Bi's in Bi₂Se₃ by over half."], "caution": "Some of these results are doubtful; see the notes after them.", "structure": {"cell": {"a": 3.838, "b": 7.76, "c": 11.649}, "sites": [["Pd", "4i", 0, 0, 0.1546], ["Pt", "4g", 0, 0.2512, 0], ["Pt", "4j", 0.5, 0, 0.3368], ["Pt", "8l", 0, 0.2492, 0.3349], ["Al", "2c", 0.5, 0.5, 0]], "relaxed_in": "r²SCAN", "starting_structure": "a calculated one from the Alexandria database"}, "values": {"sites": {"Pd": {"Vzz_1e21_V_per_m2": -0.99, "asymmetry": 0.05, "isotope": "105Pd", "quadrupole_coupling_size_MHz": 15.7, "highest_NQR_line_MHz": 4.72}, "Pt1": {"Vzz_1e21_V_per_m2": -6.68, "asymmetry": 0.23, "Vzz_axis": "along c"}, "Pt2": {"Vzz_1e21_V_per_m2": -4.74, "asymmetry": 0.42, "Vzz_axis": "along b"}, "Pt3": {"Vzz_1e21_V_per_m2": -4.34, "asymmetry": 0.52, "Vzz_axis": "along a"}, "Al": {"Vzz_1e21_V_per_m2": -0.26, "asymmetry": 0.35, "isotope": "27Al", "quadrupole_coupling_size_MHz": 0.934, "highest_NQR_line_MHz": 0.274}}}, "ground_state": {"method": "r²SCAN", "program": "our DFT code", "energy_above_hull_meV_per_atom": 81, "magnetic_order": "none"}, "notes_on_the_results": {"notes": ["At Pt2, a coarser mesh of k-points changes the gradient by 6%.", "At Pt3, a coarser mesh of k-points changes the gradient by 5%.", "By Löwdin's projections in our DFT code, Pt1's d orbitals hold 8.91 electrons, and dxy + dx²−y² − (dxz + dyz)/2 − dz² is +0.13, with z along the axis of Vzz; Pt2's d orbitals hold 8.95 electrons, and dxy + dx²−y² − (dxz + dyz)/2 − dz² is +0.08, with z along the axis of Vzz; Pt3's d orbitals hold 8.98 electrons, and dxy + dx²−y² − (dxz + dyz)/2 − dz² is +0.09, with z along the axis of Vzz. These counts move charge from anions to cations, so they compare only between sites with like neighbours, and to about 0.03 electron. A positive imbalance makes Vzz more positive, but uneven p orbitals, which aren't counted, often outweigh it.", "The gradient at Pd, Pt1, Pt2 and Pt3 is what is left of large parts that cancel. In our repeats of gradients over 0.3 × 10²¹ V/m² that passed our other checks, our DFT code's and VASP's sizes differed by over a quarter at 3 of 36 sites of Pd.", "At Pd and Al, a coarser mesh of k-points may change the gradient by up to a quarter, or by 0.04 × 10²¹ V/m² where it is small.", "We haven't compared a gradient at Pt1, Pt2 and Pt3 with measurement, so the known error doesn't cover it."]}, "run_times": {"this_property": ["Our DFT code, r²SCAN single point with electric field gradients (11 atoms, 1,080 k-points): 1.9 min on 4 vCPUs (Intel Xeon).", "Our DFT code, r²SCAN single point with electric field gradients on a coarser k-mesh as a check (11 atoms, 540 k-points): 43 s on 4 vCPUs (Intel Xeon).", "Our DFT code, r²SCAN single point (11 atoms, 540 k-points): 75 s on 4 vCPUs (Intel Xeon).", "Together these used 16 vCPU-minutes."]}}